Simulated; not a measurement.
{"formula": "AgScSnS3", "space_group": "Pnma", "property": "electric field gradients and quadrupole couplings", "method": {"name": "r²SCAN", "program": "dft", "known_error": "In our tests on 74 crystals, 83 quadrupole couplings of various elements lay typically 10% from the measured ones, and within 25% four times in five, though small ones can be far off."}, "notes": ["The gradients are for atoms at rest. Vzz is the tensor's principal value of largest size. A coupling is the size of eQVzz/h, for the isotope's tabulated quadrupole moment Q (Stone, IAEA, INDC(NDS)-0833, 2021). A site's number counts its element's sites in the structure's order.", "Spin–orbit coupling is left out, which can move the gradients at and beside Sn. In our tests it moved some heavy elements' by next to nothing, and Bi's in Bi₂Se₃ by over half.", "The remaining notes are on the crystal's structure and ground state.", "r²SCAN puts Cu's and Ag's filled d levels too high, so such a compound's gap is typically 0.6 to 1.1 eV too narrow, and can close."], "structure": {"cell": {"a": 12.917, "b": 3.841, "c": 10.905}, "sites": [["Ag", "4c", 0.0428, 0.25, 0.08], ["Sc", "4c", 0.4908, 0.25, 0.855], ["Sn", "4c", 0.267, 0.25, 0.4561], ["S", "4c", 0.1042, 0.25, 0.8541], ["S", "4c", 0.1307, 0.25, 0.2806], ["S", "4c", 0.3938, 0.25, 0.0589]], "relaxed_in": "r²SCAN", "starting_structure": "a calculated one from the Open Quantum Materials Database"}, "values": {"sites": {"Ag": {"Vzz_1e21_V_per_m2": -7.83, "asymmetry": 0.37}, "Sc": {"Vzz_1e21_V_per_m2": 0.89, "asymmetry": 0.76, "Vzz_axis": "along c", "isotope": "45Sc", "quadrupole_coupling_size_MHz": 4.74, "highest_NQR_line_MHz": 0.953}, "Sn": {"Vzz_1e21_V_per_m2": -9.27, "asymmetry": 0.28}, "S1": {"Vzz_1e21_V_per_m2": 2.74, "asymmetry": 0.37, "isotope": "33S", "quadrupole_coupling_size_MHz": 4.6, "highest_NQR_line_MHz": 2.35}, "S2": {"Vzz_1e21_V_per_m2": 9.64, "asymmetry": 0.11, "isotope": "33S", "quadrupole_coupling_size_MHz": 16.2, "highest_NQR_line_MHz": 8.11}, "S3": {"Vzz_1e21_V_per_m2": -2.69, "asymmetry": 0.6, "isotope": "33S", "quadrupole_coupling_size_MHz": 4.51, "highest_NQR_line_MHz": 2.39}}}, "ground_state": {"method": "r²SCAN", "program": "dft", "energy_above_hull_meV_per_atom": 71, "magnetic_order": "none"}, "run_times": {"this_property": ["r²SCAN single point with electric field gradients (24 atoms, 84 k-points): 14 s on 16 vCPUs (Intel Xeon)."]}}